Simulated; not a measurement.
{"formula": "BaAg2SiSe3S", "space_group": "Cm", "property": "second-order optical susceptibility", "method": {"name": "r²SCAN perturbation theory to third order, for the electrons at low frequency with the ions held, on the structure from r²SCAN+rVV10", "program": "The DFT code, with our own scripts for the figures over directions", "known_error": "In our tests on CdTe, ZnGeP₂, GaAs and ZnO, whose gaps in r²SCAN are under 1.5 eV, the largest entries were 1.2, 1.2, 1.35 and 3.2 times those measured with infrared light (ZnO's by Zu et al., arXiv:2304.14532), and a smaller entry was far rougher."}, "notes": ["The response has local fields but no excitons, and keeps r²SCAN's own gap, which is about 0.9 eV on its k-mesh, though a mesh can miss the band edges.", "d is half of χ⁽²⁾, in Voigt's notation with x along a, y along b and z normal to both. Symmetry, and Kleinman's at low frequency, gives the entries that aren't listed, and all change sign in the inverted crystal.", "A powder's d is Kurtz and Perry's root mean square over orientations, which ignores phase matching. The largest d is a size, without its sign.", "The remaining notes are on the crystal's structure and ground state.", "r²SCAN+rVV10 puts Cu's and Ag's filled d levels too high, so such a compound's gap is typically 0.6 to 1.1 eV too narrow, and can close."], "caution": "Some of these results are doubtful; see the notes after them.", "values": {"powder_d_pm_per_V": 7.69, "largest_d_with_pump_and_harmonic_polarised_alike_pm_per_V": 13.3, "light_polarised_for_that_d": "at θ = 34° from z and φ = 180° from x", "d_pm_per_V": {"d13": -10.8, "d12": 6.15, "d33": 1.49, "d11": -1.37, "d32": 1.24, "d31": -0.29}, "refractive_indices_for_light_polarised": {"at θ = 86° from z and φ = 180° from x": 2.38, "at θ = 4° from z and φ = 0° from x": 2.596, "along b": 2.612}, "miller_ratio_pm_per_V": 0.049}, "structure": {"cell": {"a": 8.171, "b": 9.932, "c": 6.347, "beta": 129.27}, "sites": [["Ag", "4b", 0, 0.2435, 0], ["Ba", "2a", 0.4861, 0, 0.4889], ["Si", "2a", -0.0059, 0, 0.513], ["Se", "2a", 0.6525, 0, 0.1233], ["Se", "4b", 0.1473, 0.1893, 0.5059], ["S", "2a", 0.0221, 0, 0.8692]], "relaxed_in": "r²SCAN+rVV10", "starting_structure": "a calculated one from the Open Quantum Materials Database"}, "ground_state": {"method": "r²SCAN+rVV10", "program": "dft", "energy_above_hull_meV_per_atom": 11, "magnetic_order": "none"}, "notes_on_the_results": {"notes": ["Miller's ratio is the powder's d over the cube of the mean linear susceptibility. The run bounds its own numerical error at 0.03 pm/V in an entry of d.", "A polar vibration, at 13i cm⁻¹, is too near zero to tell whether the crystal would distort."]}, "run_times": {"this_property": ["r²SCAN DFPT Raman tensors and χ⁽²⁾ with their ground state (8 atoms, 4×4×4 k-mesh, 7×7×7 k-mesh for the density and further k-points of its own for the field's response): 8.8 min on 16 vCPUs (Intel Xeon)."]}}